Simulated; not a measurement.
{"formula": "SrCuV2O7", "space_group": "Pnma", "property": "infrared spectrum", "method": {"name": "r²SCAN, from the harmonic vibrations at Γ and the Born charges, with those charges from Berry phases, and with the electronic permittivity in HSE06", "program": "dft", "known_error": "In our tests of r²SCAN on 200 measured infrared and Raman lines of 41 crystals, half of the frequencies were within 1.6% and nine in ten within 7%, soft ones worst, but no intensity was compared with a measurement; none of those tests was on a magnet."}, "notes": ["In our tests HSE06's electronic permittivity was 5% below the measured one in MnO, and 7 to 25% below PBEsol+U's in four oxides.", "By symmetry, the optical modes are 20Ag + 13B1g + 20B2g + 13B3g, seen in Raman spectra alone; 19B1u + 12B2u + 19B3u, seen in infrared spectra alone; and 13Au, seen in neither.", "Only a few kinds of bond are examined in naming a mode's motion, so it may also stretch others.", "The lines are at their harmonic, transverse frequencies, and a negative one is imaginary. Stability away from Γ wasn't calculated. Intensities are areas, averaged over directions and for a mole of the formula as it's written. A relative one has the largest as 100, and is null where symmetry forbids the line. Brackets give the direction of the field that is absorbed. Only the main shares of the kinetic energy are given.", "The remaining notes are on the crystal's structure and ground state.", "r²SCAN can choose the wrong magnetic order, or give one to a crystal that really has none."], "caution": "Some of these results are doubtful; see the notes after them.", "structure": {"cell": {"a": 14.441, "b": 5.453, "c": 7.409}, "sites": [["Sr", "4c", 0.2, 0.25, 0.1184], ["Cu", "4c", 0.1368, 0.25, 0.6116], ["V", "4c", 0.3887, 0.25, 0.8571], ["V", "4c", 0.4111, 0.25, 0.3865], ["O", "4c", 0.0247, 0.25, 0.1342], ["O", "4c", 0.3696, 0.25, 0.6175], ["O", "4c", 0.4945, 0.25, 0.9265], ["O", "8d", 0.1417, 0.0008, 0.7959], ["O", "8d", 0.1713, 0.4982, 0.4357]], "relaxed_in": "r²SCAN", "starting_structure": "a measured one from the Crystallography Open Database"}, "values": {"infrared_active_lines": 50, "strongest_line_cm-1": 763, "its_intensity_km_per_mol": 3001, "total_intensity_km_per_mol": 8600, "highest_polar_longitudinal_frequency_cm-1": 1057, "lines": [{"frequency_cm-1": -9, "symmetry": "B3g", "relative_intensity": null, "raman_active": true, "kinetic_energy": "O 73%, Sr 15%", "motion": "turns V₂O₇ groups"}, {"frequency_cm-1": -7, "symmetry": "B2u (∥ b)", "relative_intensity": 0, "raman_active": false, "kinetic_energy": "O 71%", "motion": "turns V₂O₇ groups"}, {"frequency_cm-1": 11, "symmetry": "Au", "relative_intensity": null, "raman_active": false, "kinetic_energy": "O 49%, V 31%, Cu 18%", "motion": "shifts V₂O₇ groups"}, {"frequency_cm-1": 41, "symmetry": "B1g", "relative_intensity": null, "raman_active": true, "kinetic_energy": "O 55%, V 26%"}, {"frequency_cm-1": 42, "symmetry": "B3g", "relative_intensity": null, "raman_active": true, "kinetic_energy": "Sr 38%, O 23%, V 22%"}, {"frequency_cm-1": 42, "symmetry": "Ag", "relative_intensity": null, "raman_active": true, "kinetic_energy": "Sr 39%, V 22%, O 21%"}, {"frequency_cm-1": 44, "symmetry": "B3u (∥ a)", "relative_intensity": 0, "raman_active": false, "kinetic_energy": "O 40%, V 33%, Cu 19%", "motion": "shifts V₂O₇ groups"}, {"frequency_cm-1": 66, "symmetry": "B2g", "relative_intensity": null, "raman_active": true, "kinetic_energy": "O 36%, V 35%, Cu 24%", "motion": "shifts V₂O₇ groups"}, {"frequency_cm-1": 66, "symmetry": "B1u (∥ c)", "relative_intensity": 2, "raman_active": false, "kinetic_energy": "Sr 72%, O 16%"}, {"frequency_cm-1": 73, "symmetry": "Au", "relative_intensity": null, "raman_active": false, "kinetic_energy": "O 49%, Sr 30%, V 21%", "motion": "turns V₂O₇ groups"}, {"frequency_cm-1": 82, "symmetry": "Ag", "relative_intensity": null, "raman_active": true, "kinetic_energy": "Sr 70%"}, {"frequency_cm-1": 82, "symmetry": "Au", "relative_intensity": null, "raman_active": false, "kinetic_energy": "O 48%, Sr 43%"}, {"frequency_cm-1": 84, "symmetry": "B3u (∥ a)", "relative_intensity": 0, "raman_active": false, "kinetic_energy": "Sr 76%"}, {"frequency_cm-1": 86, "symmetry": "B1g", "relative_intensity": null, "raman_active": true, "kinetic_energy": "Sr 92%"}, {"frequency_cm-1": 91, "symmetry": "B2g", "relative_intensity": null, "raman_active": true, "kinetic_energy": "Sr 84%"}, {"frequency_cm-1": 98, "symmetry": "B2u (∥ b)", "relative_intensity": 4, "raman_active": false, "kinetic_energy": "O 48%, Sr 46%"}, {"frequency_cm-1": 99, "symmetry": "B1g", "relative_intensity": null, "raman_active": true, "kinetic_energy": "O 59%, V 28%"}, {"frequency_cm-1": 101, "symmetry": "B1u (∥ c)", "relative_intensity": 0, "raman_active": false, "kinetic_energy": "O 34%, Cu 30%, V 26%"}, {"frequency_cm-1": 108, "symmetry": "B3g", "relative_intensity": null, "raman_active": true, "kinetic_energy": "O 73%", "motion": "turns V₂O₇ groups"}, {"frequency_cm-1": 108, "symmetry": "Ag", "relative_intensity": null, "raman_active": true, "kinetic_energy": "O 57%, V 25%, Cu 17%"}, {"frequency_cm-1": 112, "symmetry": "Au", "relative_intensity": null, "raman_active": false, "kinetic_energy": "O 73%, Sr 22%"}, {"frequency_cm-1": 114, "symmetry": "B2g", "relative_intensity": null, "raman_active": true, "kinetic_energy": "O 59%, V 21%, Sr 17%"}, {"frequency_cm-1": 115, "symmetry": "B1g", "relative_intensity": null, "raman_active": true, "kinetic_energy": "O 91%", "motion": "bends V₂O₇ groups"}, {"frequency_cm-1": 117, "symmetry": "B1u (∥ c)", "relative_intensity": 0, "raman_active": false, "kinetic_energy": "Sr 48%, O 27%, V 20%"}, {"frequency_cm-1": 117, "symmetry": "B3u (∥ a)", "relative_intensity": 0, "raman_active": false, "kinetic_energy": "O 69%", "motion": "bends V₂O₇ groups"}, {"frequency_cm-1": 119, "symmetry": "B3g", "relative_intensity": null, "raman_active": true, "kinetic_energy": "O 42%, Sr 38%, V 17%"}, {"frequency_cm-1": 119, "symmetry": "B2u (∥ b)", "relative_intensity": 0, "raman_active": false, "kinetic_energy": "O 67%"}, {"frequency_cm-1": 121, "symmetry": "B1u (∥ c)", "relative_intensity": 0, "raman_active": false, "kinetic_energy": "O 66%, Cu 26%", "motion": "bends V₂O₇ groups"}, {"frequency_cm-1": 124, "symmetry": "Ag", "relative_intensity": null, "raman_active": true, "kinetic_energy": "Sr 55%, O 33%"}, {"frequency_cm-1": 130, "symmetry": "B2g", "relative_intensity": null, "raman_active": true, "kinetic_energy": "Cu 46%, O 25%, V 16%"}, {"frequency_cm-1": 130, "symmetry": "Ag", "relative_intensity": null, "raman_active": true, "kinetic_energy": "O 43%, Sr 25%, V 21%"}, {"frequency_cm-1": 156, "symmetry": "B3u (∥ a)", "relative_intensity": 3, "raman_active": false, "kinetic_energy": "Sr 61%, Cu 19%"}, {"frequency_cm-1": 158, "symmetry": "B2g", "relative_intensity": null, "raman_active": true, "kinetic_energy": "Sr 54%, O 29%"}, {"frequency_cm-1": 160, "symmetry": "B2u (∥ b)", "relative_intensity": 0, "raman_active": false, "kinetic_energy": "O 85%", "motion": "bends V₂O₇ groups"}, {"frequency_cm-1": 163, "symmetry": "B3u (∥ a)", "relative_intensity": 5, "raman_active": false, "kinetic_energy": "O 41%, V 33%"}, {"frequency_cm-1": 163, "symmetry": "B1u (∥ c)", "relative_intensity": 0, "raman_active": false, "kinetic_energy": "Sr 41%, O 40%, V 16%"}, {"frequency_cm-1": 164, "symmetry": "Au", "relative_intensity": null, "raman_active": false, "kinetic_energy": "O 85%"}, {"frequency_cm-1": 165, "symmetry": "Ag", "relative_intensity": null, "raman_active": true, "kinetic_energy": "Cu 68%, O 21%"}, {"frequency_cm-1": 175, "symmetry": "B3g", "relative_intensity": null, "raman_active": true, "kinetic_energy": "O 87%", "motion": "bends V₂O₇ groups"}, {"frequency_cm-1": 178, "symmetry": "B2g", "relative_intensity": null, "raman_active": true, "kinetic_energy": "O 40%, Cu 33%, V 27%"}, {"frequency_cm-1": 181, "symmetry": "B1g", "relative_intensity": null, "raman_active": true, "kinetic_energy": "O 87%"}, {"frequency_cm-1": 181, "symmetry": "B3u (∥ a)", "relative_intensity": 0, "raman_active": false, "kinetic_energy": "O 66%, Cu 22%", "motion": "bends V₂O₇ groups"}, {"frequency_cm-1": 184, "symmetry": "B1u (∥ c)", "relative_intensity": 0, "raman_active": false, "kinetic_energy": "O 61%, Cu 18%, V 17%", "motion": "bends V₂O₇ groups"}, {"frequency_cm-1": 193, "symmetry": "B2g", "relative_intensity": null, "raman_active": true, "kinetic_energy": "O 67%, Cu 20%", "motion": "bends V₂O₇ groups"}, {"frequency_cm-1": 196, "symmetry": "Ag", "relative_intensity": null, "raman_active": true, "kinetic_energy": "O 64%, V 20%", "motion": "bends V₂O₇ groups"}, {"frequency_cm-1": 205, "symmetry": "B1g", "relative_intensity": null, "raman_active": true, "kinetic_energy": "O 92%", "motion": "bends V₂O₇ groups"}, {"frequency_cm-1": 206, "symmetry": "B3g", "relative_intensity": null, "raman_active": true, "kinetic_energy": "O 90%", "motion": "bends V₂O₇ groups"}, {"frequency_cm-1": 209, "symmetry": "B2u (∥ b)", "relative_intensity": 2, "raman_active": false, "kinetic_energy": "O 96%", "motion": "bends V₂O₇ groups"}, {"frequency_cm-1": 212, "symmetry": "Au", "relative_intensity": null, "raman_active": false, "kinetic_energy": "O 96%", "motion": "bends V₂O₇ groups"}, {"frequency_cm-1": 213, "symmetry": "Ag", "relative_intensity": null, "raman_active": true, "kinetic_energy": "O 52%, V 38%"}, {"frequency_cm-1": 218, "symmetry": "B3u (∥ a)", "relative_intensity": 3, "raman_active": false, "kinetic_energy": "Cu 40%, O 34%, V 22%"}, {"frequency_cm-1": 220, "symmetry": "B1u (∥ c)", "relative_intensity": 0, "raman_active": false, "kinetic_energy": "Cu 42%, O 30%, V 28%"}, {"frequency_cm-1": 225, "symmetry": "B2g", "relative_intensity": null, "raman_active": true, "kinetic_energy": "V 36%, O 36%, Sr 25%"}, {"frequency_cm-1": 274, "symmetry": "B3u (∥ a)", "relative_intensity": 0, "raman_active": false, "kinetic_energy": "O 38%, Cu 34%, V 27%"}, {"frequency_cm-1": 275, "symmetry": "B2u (∥ b)", "relative_intensity": 4, "raman_active": false, "kinetic_energy": "O 60%, Cu 20%, V 19%", "motion": "bends V₂O₇ groups"}, {"frequency_cm-1": 275, "symmetry": "B2g", "relative_intensity": null, "raman_active": true, "kinetic_energy": "O 42%, Cu 37%, V 21%"}, {"frequency_cm-1": 275, "symmetry": "B1u (∥ c)", "relative_intensity": 0, "raman_active": false, "kinetic_energy": "O 38%, Cu 35%, V 27%"}, {"frequency_cm-1": 276, "symmetry": "Ag", "relative_intensity": null, "raman_active": true, "kinetic_energy": "O 40%, Cu 38%, V 23%"}, {"frequency_cm-1": 277, "symmetry": "B1g", "relative_intensity": null, "raman_active": true, "kinetic_energy": "O 55%, Cu 38%"}, {"frequency_cm-1": 277, "symmetry": "Au", "relative_intensity": null, "raman_active": false, "kinetic_energy": "O 50%, Cu 30%, V 20%"}, {"frequency_cm-1": 281, "symmetry": "B3g", "relative_intensity": null, "raman_active": true, "kinetic_energy": "O 52%, Cu 42%"}, {"frequency_cm-1": 293, "symmetry": "B2u (∥ b)", "relative_intensity": 0, "raman_active": false, "kinetic_energy": "O 79%, V 17%", "motion": "bends V₂O₇ groups"}, {"frequency_cm-1": 294, "symmetry": "Au", "relative_intensity": null, "raman_active": false, "kinetic_energy": "O 78%", "motion": "bends V₂O₇ groups"}, {"frequency_cm-1": 294, "symmetry": "B1g", "relative_intensity": null, "raman_active": true, "kinetic_energy": "O 66%, V 27%", "motion": "bends V₂O₇ groups"}, {"frequency_cm-1": 295, "symmetry": "B3g", "relative_intensity": null, "raman_active": true, "kinetic_energy": "O 69%, V 31%", "motion": "bends V₂O₇ groups"}, {"frequency_cm-1": 301, "symmetry": "B2u (∥ b)", "relative_intensity": 3, "raman_active": false, "kinetic_energy": "O 61%, Cu 24%, V 15%", "motion": "bends V₂O₇ groups"}, {"frequency_cm-1": 303, "symmetry": "Au", "relative_intensity": null, "raman_active": false, "kinetic_energy": "O 72%, V 26%", "motion": "bends V₂O₇ groups"}, {"frequency_cm-1": 308, "symmetry": "B1g", "relative_intensity": null, "raman_active": true, "kinetic_energy": "O 88%", "motion": "bends V₂O₇ groups"}, {"frequency_cm-1": 314, "symmetry": "Ag", "relative_intensity": null, "raman_active": true, "kinetic_energy": "O 93%", "motion": "bends V₂O₇ groups"}, {"frequency_cm-1": 315, "symmetry": "B2g", "relative_intensity": null, "raman_active": true, "kinetic_energy": "O 91%", "motion": "bends V₂O₇ groups"}, {"frequency_cm-1": 322, "symmetry": "B1u (∥ c)", "relative_intensity": 0, "raman_active": false, "kinetic_energy": "O 95%", "motion": "bends V₂O₇ groups"}, {"frequency_cm-1": 324, "symmetry": "B3u (∥ a)", "relative_intensity": 0, "raman_active": false, "kinetic_energy": "O 97%", "motion": "bends V₂O₇ groups"}, {"frequency_cm-1": 331, "symmetry": "B3g", "relative_intensity": null, "raman_active": true, "kinetic_energy": "O 91%", "motion": "bends V₂O₇ groups"}, {"frequency_cm-1": 332, "symmetry": "Au", "relative_intensity": null, "raman_active": false, "kinetic_energy": "O 90%", "motion": "bends V₂O₇ groups"}, {"frequency_cm-1": 355, "symmetry": "B1u (∥ c)", "relative_intensity": 1, "raman_active": false, "kinetic_energy": "O 82%", "motion": "bends V₂O₇ groups"}, {"frequency_cm-1": 356, "symmetry": "B2u (∥ b)", "relative_intensity": 0, "raman_active": false, "kinetic_energy": "O 98%", "motion": "bends V₂O₇ groups"}, {"frequency_cm-1": 358, "symmetry": "B3u (∥ a)", "relative_intensity": 0, "raman_active": false, "kinetic_energy": "O 74%, V 21%", "motion": "bends V₂O₇ groups"}, {"frequency_cm-1": 358, "symmetry": "B3g", "relative_intensity": null, "raman_active": true, "kinetic_energy": "O 95%", "motion": "bends V₂O₇ groups"}, {"frequency_cm-1": 358, "symmetry": "B2g", "relative_intensity": null, "raman_active": true, "kinetic_energy": "O 81%, V 17%", "motion": "bends V₂O₇ groups"}, {"frequency_cm-1": 358, "symmetry": "Ag", "relative_intensity": null, "raman_active": true, "kinetic_energy": "O 86%", "motion": "bends V₂O₇ groups"}, {"frequency_cm-1": 359, "symmetry": "B3u (∥ a)", "relative_intensity": 0, "raman_active": false, "kinetic_energy": "O 75%, V 24%", "motion": "bends V₂O₇ groups"}, {"frequency_cm-1": 363, "symmetry": "B1u (∥ c)", "relative_intensity": 7, "raman_active": false, "kinetic_energy": "O 79%, V 19%", "motion": "bends V₂O₇ groups"}, {"frequency_cm-1": 365, "symmetry": "B1g", "relative_intensity": null, "raman_active": true, "kinetic_energy": "O 90%", "motion": "bends V₂O₇ groups"}, {"frequency_cm-1": 369, "symmetry": "Ag", "relative_intensity": null, "raman_active": true, "kinetic_energy": "O 79%, V 18%", "motion": "bends V₂O₇ groups"}, {"frequency_cm-1": 370, "symmetry": "B2g", "relative_intensity": null, "raman_active": true, "kinetic_energy": "O 75%, V 24%", "motion": "bends V₂O₇ groups"}, {"frequency_cm-1": 398, "symmetry": "B1u (∥ c)", "relative_intensity": 1, "raman_active": false, "kinetic_energy": "O 72%, V 17%", "motion": "bends V₂O₇ groups"}, {"frequency_cm-1": 404, "symmetry": "Ag", "relative_intensity": null, "raman_active": true, "kinetic_energy": "O 72%, V 19%", "motion": "bends V₂O₇ groups"}, {"frequency_cm-1": 411, "symmetry": "B3u (∥ a)", "relative_intensity": 4, "raman_active": false, "kinetic_energy": "O 77%, V 19%", "motion": "bends V₂O₇ groups"}, {"frequency_cm-1": 416, "symmetry": "B2g", "relative_intensity": null, "raman_active": true, "kinetic_energy": "O 80%, V 15%", "motion": "bends V₂O₇ groups"}, {"frequency_cm-1": 419, "symmetry": "B2u (∥ b)", "relative_intensity": 0, "raman_active": false, "kinetic_energy": "O 69%, V 19%", "motion": "bends V₂O₇ groups"}, {"frequency_cm-1": 427, "symmetry": "B3g", "relative_intensity": null, "raman_active": true, "kinetic_energy": "O 70%, V 19%", "motion": "bends V₂O₇ groups"}, {"frequency_cm-1": 437, "symmetry": "Au", "relative_intensity": null, "raman_active": false, "kinetic_energy": "O 76%", "motion": "bends V₂O₇ groups"}, {"frequency_cm-1": 439, "symmetry": "Ag", "relative_intensity": null, "raman_active": true, "kinetic_energy": "O 74%, V 21%", "motion": "bends V₂O₇ groups"}, {"frequency_cm-1": 441, "symmetry": "B1g", "relative_intensity": null, "raman_active": true, "kinetic_energy": "O 76%", "motion": "bends V₂O₇ groups"}, {"frequency_cm-1": 453, "symmetry": "B1u (∥ c)", "relative_intensity": 0, "raman_active": false, "kinetic_energy": "O 69%, V 27%", "motion": "bends V₂O₇ groups"}, {"frequency_cm-1": 455, "symmetry": "B3u (∥ a)", "relative_intensity": 3, "raman_active": false, "kinetic_energy": "O 76%, V 15%", "motion": "bends V₂O₇ groups"}, {"frequency_cm-1": 455, "symmetry": "B2g", "relative_intensity": null, "raman_active": true, "kinetic_energy": "O 78%", "motion": "bends V₂O₇ groups"}, {"frequency_cm-1": 505, "symmetry": "Ag", "relative_intensity": null, "raman_active": true, "kinetic_energy": "V 51%, O 49%", "motion": "stretches V–O symmetrically"}, {"frequency_cm-1": 508, "symmetry": "B1u (∥ c)", "relative_intensity": 0, "raman_active": false, "kinetic_energy": "O 53%, V 47%", "motion": "stretches V–O symmetrically"}, {"frequency_cm-1": 509, "symmetry": "B3u (∥ a)", "relative_intensity": 1, "raman_active": false, "kinetic_energy": "V 50%, O 50%", "motion": "stretches V–O symmetrically"}, {"frequency_cm-1": 512, "symmetry": "B2g", "relative_intensity": null, "raman_active": true, "kinetic_energy": "O 50%, V 50%", "motion": "stretches V–O symmetrically"}, {"frequency_cm-1": 755, "symmetry": "Au", "relative_intensity": null, "raman_active": false, "kinetic_energy": "O 66%, V 34%", "motion": "stretches V–O antisymmetrically"}, {"frequency_cm-1": 756, "symmetry": "B1g", "relative_intensity": null, "raman_active": true, "kinetic_energy": "O 66%, V 34%", "motion": "stretches V–O antisymmetrically"}, {"frequency_cm-1": 763, "symmetry": "Ag", "relative_intensity": null, "raman_active": true, "kinetic_energy": "O 78%, V 22%", "motion": "stretches V–O"}, {"frequency_cm-1": 763, "symmetry": "B2u (∥ b)", "relative_intensity": 23, "raman_active": false, "kinetic_energy": "O 66%, V 34%", "motion": "stretches V–O antisymmetrically"}, {"frequency_cm-1": 763, "symmetry": "B3g", "relative_intensity": null, "raman_active": true, "kinetic_energy": "O 66%, V 34%", "motion": "stretches V–O antisymmetrically"}, {"frequency_cm-1": 763, "symmetry": "B1u (∥ c)", "relative_intensity": 100, "raman_active": false, "kinetic_energy": "O 78%, V 22%", "motion": "stretches V–O"}, {"frequency_cm-1": 775, "symmetry": "B3u (∥ a)", "relative_intensity": 1, "raman_active": false, "kinetic_energy": "O 78%, V 22%", "motion": "stretches V–O"}, {"frequency_cm-1": 775, "symmetry": "B2g", "relative_intensity": null, "raman_active": true, "kinetic_energy": "O 78%, V 22%", "motion": "stretches V–O"}, {"frequency_cm-1": 811, "symmetry": "B2u (∥ b)", "relative_intensity": 70, "raman_active": false, "kinetic_energy": "O 69%, V 31%", "motion": "stretches V–O antisymmetrically"}, {"frequency_cm-1": 814, "symmetry": "B3g", "relative_intensity": null, "raman_active": true, "kinetic_energy": "O 69%, V 31%", "motion": "stretches V–O antisymmetrically"}, {"frequency_cm-1": 817, "symmetry": "Au", "relative_intensity": null, "raman_active": false, "kinetic_energy": "O 69%, V 31%", "motion": "stretches V–O antisymmetrically"}, {"frequency_cm-1": 819, "symmetry": "B1g", "relative_intensity": null, "raman_active": true, "kinetic_energy": "O 68%, V 32%", "motion": "stretches V–O antisymmetrically"}, {"frequency_cm-1": 860, "symmetry": "Ag", "relative_intensity": null, "raman_active": true, "kinetic_energy": "O 88%", "motion": "stretches V–O"}, {"frequency_cm-1": 861, "symmetry": "B2g", "relative_intensity": null, "raman_active": true, "kinetic_energy": "O 88%", "motion": "stretches V–O"}, {"frequency_cm-1": 870, "symmetry": "B1u (∥ c)", "relative_intensity": 4, "raman_active": false, "kinetic_energy": "O 88%", "motion": "stretches V–O"}, {"frequency_cm-1": 871, "symmetry": "B3u (∥ a)", "relative_intensity": 0, "raman_active": false, "kinetic_energy": "O 88%", "motion": "stretches V–O"}, {"frequency_cm-1": 894, "symmetry": "B3u (∥ a)", "relative_intensity": 13, "raman_active": false, "kinetic_energy": "O 81%, V 19%", "motion": "stretches V–O"}, {"frequency_cm-1": 901, "symmetry": "B1u (∥ c)", "relative_intensity": 0, "raman_active": false, "kinetic_energy": "O 87%", "motion": "stretches V–O"}, {"frequency_cm-1": 913, "symmetry": "Ag", "relative_intensity": null, "raman_active": true, "kinetic_energy": "O 84%, V 16%", "motion": "stretches V–O"}, {"frequency_cm-1": 919, "symmetry": "B2g", "relative_intensity": null, "raman_active": true, "kinetic_energy": "O 86%", "motion": "stretches V–O"}, {"frequency_cm-1": 929, "symmetry": "Ag", "relative_intensity": null, "raman_active": true, "kinetic_energy": "O 79%, V 21%", "motion": "stretches V–O"}, {"frequency_cm-1": 932, "symmetry": "B2g", "relative_intensity": null, "raman_active": true, "kinetic_energy": "O 77%, V 23%", "motion": "stretches V–O"}, {"frequency_cm-1": 947, "symmetry": "B3u (∥ a)", "relative_intensity": 8, "raman_active": false, "kinetic_energy": "O 83%, V 17%", "motion": "stretches V–O"}, {"frequency_cm-1": 952, "symmetry": "B1u (∥ c)", "relative_intensity": 0, "raman_active": false, "kinetic_energy": "O 82%, V 18%", "motion": "stretches V–O"}, {"frequency_cm-1": 1013, "symmetry": "Ag", "relative_intensity": null, "raman_active": true, "kinetic_energy": "O 75%, V 25%", "motion": "stretches V–O"}, {"frequency_cm-1": 1013, "symmetry": "B3u (∥ a)", "relative_intensity": 22, "raman_active": false, "kinetic_energy": "O 76%, V 24%", "motion": "stretches V–O"}, {"frequency_cm-1": 1015, "symmetry": "B2g", "relative_intensity": null, "raman_active": true, "kinetic_energy": "O 75%, V 25%", "motion": "stretches V–O"}, {"frequency_cm-1": 1053, "symmetry": "B1u (∥ c)", "relative_intensity": 0, "raman_active": false, "kinetic_energy": "O 73%, V 27%", "motion": "stretches V–O antisymmetrically"}]}, "ground_state": {"method": "r²SCAN", "program": "dft", "energy_above_hull_meV_per_atom": 7, "magnetic_order": "ferromagnetic", "kind_of_order_is_decided_in_this_method": false}, "notes_on_the_results": {"notes": ["Those differ slightly, which adds to the error of any difference between the runs, and can by itself fail a check.", "The Born charges, as means over directions and each element's atoms, are 2.75 for Sr, 2.12 for Cu, 3.83 for V and −1.79 for O. A line's dipole needn't follow from the mean Born charges, since their principal values run from 2.31 to 3.55 for Sr, from 1.22 to 2.92 for Cu, from 3.04 to 4.35 for V and from −5.38 to −0.51 for O.", "The lowest vibration at Γ, at 9i cm⁻¹, is too near zero to tell whether the crystal would distort.", "The remaining notes are on the crystal's structure and ground state.", "The magnetic order is undecided, since the lowest states are too close to rank with confidence.", "Without a U, the gap in r²SCAN of a compound with moments on an open d shell can be several times too narrow."]}, "run_times": {"this_property": ["r²SCAN finite-difference Γ-point phonons with their ground state (44 atoms, 48 k-points, spin-polarised): 24 min on 16 vCPUs (AMD EPYC).", "r²SCAN single point with Berry-phase polarisation, 41 runs (44 atoms, 105 k-points, spin-polarised): 36 s to 3.5 min each on 16 vCPUs (AMD EPYC), summing to 83 min.", "HSE06 single point (44 atoms, 18 k-points, spin-polarised): 1.9 min on 16 vCPUs (AMD EPYC).", "HSE06 DFPT permittivity and Born charges with their ground state (44 atoms, 18 k-points, further k-points of its own for the field's response, spin-polarised): 20 min on 32 vCPUs (AMD EPYC).", "r²SCAN finite-difference Γ-point phonons with their ground state (44 atoms, 168 k-points, spin-polarised): 4.2 h on 16 vCPUs (AMD EPYC).", "Together these used 106 vCPU-hours."]}}